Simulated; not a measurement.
{"formula": "YPdPt4Al2", "space_group": "I4/mmm", "property": "optical response and colour of a metal", "method": {"name": "r²SCAN", "program": "dft", "known_error": "In our tests on 21 metals, its reflectance near 633 nm missed the measured one by 4 percentage points in the median, but by 19 to 28 in copper, TiN and AuAl₂, and in an earlier test by 38 in VN."}, "notes": ["The spectrum is that of independent particles, without local fields or spin–orbit coupling. The free electrons' damping isn't calculated, but taken as 0.1 eV. The transitions between bands are smeared by 0.1 eV, and their lifetimes, which would smooth peaks and dips, are left out.", "A reflectance is a flat surface's at normal incidence, and the colour is that of its mirror reflection in daylight. They and ε are means over polarisations. The film is free-standing and has that mean ε, and the sunlight is AM1.5G. The sphere is far smaller than the wavelength, and a value for a range is a mean over photon energy.", "The lowest plasmon is taken as the first energy at which ε₁ rises through zero with an ε₂ under 2, or under 5 if that zero is sharp. The strongest peak of energy loss can lie far higher. Over 8 eV ε₁ often grazes zero, so the plasmon can be many eV wide, and another zero could have counted. Its energy hasn't been tested against measurement."], "values": {"unscreened_plasma_energy_of_free_electrons_eV": 4.16, "least_unscreened_plasma_energy_over_polarisations_eV": 4.07, "polarisation_of_plasmon_and_onset": "none, as they are those of the mean ε", "lowest_plasmon_eV": 16.2, "interband_onset_eV": null, "reflectance_percent": {"450 nm": 52, "550 nm": 52, "633 nm": 55, "650 nm": 54}, "permittivity_at_633_nm": {"ε1": 3.6, "ε2": 24}, "interband_ε2": {"0.5 eV": 17, "0.75 eV": 27, "1 eV": 27, "1.25 eV": 22, "1.5 eV": 29, "2 eV": 23, "3 eV": 17, "5 eV": 7.4}, "colour_CIELAB": {"L*": 78, "a*": 2, "b*": 1, "C*": 2}, "sunlight_absorbed_by_an_opaque_piece_percent": 45, "daylight_through_a_10_nm_film_percent": 21, "width_of_hyperbolic_range_eV": 0.0, "absorption_of_a_small_sphere_in_water_um2_per_um3": {"400 to 700 nm": 12, "700 to 1350 nm": 4.5}, "mean_interband_ε2_from_800_to_2500_nm": 25}, "structure": {"cell": {"a": 4.09, "c": 15.087}, "sites": [["Y", "2a", 0, 0, 0], ["Pd", "2b", 0, 0, 0.5], ["Pt", "8g", 0, 0.5, 0.1442], ["Al", "4e", 0, 0, 0.2525]], "relaxed_in": "r²SCAN", "starting_structure": "a calculated one, made by putting other elements into a structure from the Materials Project or the Crystallography Open Database and relaxing it with the learned potential PET-OMat"}, "ground_state": {"method": "r²SCAN", "program": "dft", "energy_above_hull_meV_per_atom": 0, "magnetic_order": "none"}, "notes_on_the_results": {"notes": ["The free electrons' plasma energy is 4.16 eV (4.2 across c and 4.1 along c). The mean ε₁ first rises through zero at 0.66 eV, but with an ε₂ of 31 that is too damped to count as a plasmon. The lowest zero that is sharp, or has little loss, is the plasmon at 16.20 eV.", "Up to 8 eV, the mean ε₂ of the transitions between bands has local peaks of 28 at 0.9 eV and 29 at 1.6 eV. It is already over 1 at 0.3 eV, the lowest energy that is looked at, so no onset is given. A clear window, in which it stays under 1 just above the plasmon, is looked for only where the plasmon lies under 5 eV.", "At 633 nm, by axis, ε is 7.9 + 22i across c and −4.9 + 26i along c. Depending on the polarisation, it reflects 51% across c and 62% along c, a contrast of 10 points by the unrounded values.", "The absorption of a small sphere of it in water has no strong, clear peak between 0.5 and 5 eV, but rises to 64 μm² per μm³ by 5 eV. The sphere's plasmon needs ε₁ near −3.5 and a small ε₂.", "From 1.69 eV to 2.66 eV, ε₁ is negative for one polarisation and positive for another, and that is the widest of several such stretches. But to count as hyperbolic it has to be larger in size than ε₂ in both, and no such range is 0.05 eV wide. Within that stretch it comes nearest at 2.04 eV, where ε is 6.1 + 23i across c and −4.7 + 23i along c."]}, "run_times": {"this_property": ["r²SCAN single point with independent-particle optics (8 atoms, 512 k-points, 69 empty bands, k·p interpolation between the k-points): 15 min on 4 vCPUs (AMD EPYC)."]}}